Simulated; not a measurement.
{"formula": "K(H2SeO3)(HSeO3)", "space_group": "P2_1/c", "property": "spin–orbit splittings at the band edges", "method": {"name": "r²SCAN with spin–orbit coupling", "program": "dft", "known_error": "In our tests on 11 semiconductors with no atom heavier than tellurium, r²SCAN's split-off energies were typically 5% under the measured ones (in Carrier and Wei, arXiv:cond-mat/0403409), while its gaps are usually too narrow, and its spin splittings have had only one test against measurement (Sakano et al., arXiv:1205.3005)."}, "notes": ["The bands, and so the gap, were made self-consistent with spin–orbit coupling, with no atom moved.", "The crystal has an inversion, which with time reversal keeps every level twofold, so no band's spins are split.", "Coordinates of k are in the reciprocal axes of the conventional cell.", "The remaining notes are on the crystal's structure and ground state.", "The gap in r²SCAN+rVV10 is typically 20 to 30% too narrow, by our tests."], "values": {"r²SCAN_gap_without_the_coupling_eV": 4.89, "r²SCAN_gap_with_the_coupling_eV": 4.88, "valence_top_at": "Γ", "conduction_bottom_at": "near k = (0.04, 0, −0.46)", "valence_spin_splitting_meV": 0, "valence_spin_splitting_coefficient_α_eV_Å": 0, "conduction_spin_splitting_meV": 0, "conduction_spin_splitting_coefficient_α_eV_Å": 0}, "measured": ["Measured on KH3(SeO3)2 (Pbcn): optical gap 4.9 eV (single crystal, 298 K, approximate value, optical absorption edge).", "Measured on KH3(SeO3)2 (Pbcn): optical gap 4.88 eV (single crystal, 293 K, optical absorption edge)."], "structure": {"cell": {"a": 6.2, "b": 16.084, "c": 6.076, "beta": 91.46}, "sites": [["K", "4e", 0.2518, -0.0003, 0.3168], ["H", "4e", 0.0282, 0.6718, 0.0572], ["H", "4e", 0.2367, 0.5126, 0.3777], ["H", "4e", 0.4655, 0.1785, 0.5672], ["Se", "4e", 0.2142, 0.151, 0.8254], ["Se", "4e", 0.3001, 0.6525, 0.3163], ["O", "4e", 0.0713, 0.1116, 0.6111], ["O", "4e", 0.0929, 0.7076, 0.1833], ["O", "4e", 0.1405, 0.5644, 0.384], ["O", "4e", 0.3708, 0.0691, 0.8993], ["O", "4e", 0.4058, 0.2139, 0.6872], ["O", "4e", 0.4356, 0.6129, 0.1102]], "relaxed_in": "r²SCAN+rVV10", "starting_structure": "a calculated one from the Materials Project"}, "ground_state": {"method": "r²SCAN+rVV10", "program": "dft", "energy_above_hull_meV_per_atom": 0, "magnetic_order": "none"}, "notes_on_the_results": {"notes": ["Without the coupling, neither edge is a threefold level that lies clear of the other bands, so no split-off energy is given."]}, "run_times": {"this_property": ["r²SCAN single point (48 atoms, 16 k-points): 19 s on 4 vCPUs (AMD EPYC).", "r²SCAN single point (48 atoms, 72 k-points): 21 s on 16 vCPUs (AMD EPYC).", "r²SCAN single point with band energies, 3 runs (48 atoms, 16 k-points): from 18 s (bands at 21 k-points) to 29 s (bands at 64 k-points) on 16 vCPUs (AMD EPYC), summing to 70 s.", "r²SCAN+SOC single point with band energies (48 atoms, 16 k-points, with a search for the band edges over many further k-points): 35 s on 16 vCPUs (AMD EPYC).", "Together these used 35 vCPU-minutes."]}}